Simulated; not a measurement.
{"formula": "Cr3B2", "space_group": "P4/mbm", "property": "phonon spectrum", "method": {"name": "harmonic phonons by finite displacements in r²SCAN", "program": "The DFT code for the forces and phonopy 4.13 for the interpolation, with our own scripts for the force constants and sums", "known_error": "In our tests on crystals that r²SCAN makes magnetic metals, the highest optical frequency at Γ, without any longitudinal shift, was typically 4% from the measured one and at worst 19% (12 crystals), but it gave a stable ferromagnet (hcp Co) a large imaginary mode in two programs."}, "notes": ["The force constants are from frozen waves at 9 distinct wavevectors, on a superlattice that is at least 11 Å across.", "The k-mesh stands for a supercell 39 Å across, and not the 48 or more that we aim at in a metal, to keep within our limits on one calculation's memory and time.", "In its magnetic state the force constants repeat in a cell 2 times the primitive one, in which modes are counted.", "The electrons are smeared by 0.15 eV, which weakens any anomaly that comes from the Fermi surface.", "The modes are counted in a larger cell than the crystal's primitive one, and each wave holds several of the crystal's own. So Γ, the zone's boundary and a wave that doubles the cell are here the larger cell's, and no frequency counts as the crystal's value at one of those.", "The sums over the modes are given whether or not the crystal survives to each temperature, and leave out anharmonicity, thermal expansion, the electrons' part and the spins' part.", "The forces are those of its calculated ferrimagnetic order at 0 K.", "The k-points can move a metal's low modes far: in our tests a denser mesh raised one by half in one metal, and made a large imaginary one real in another.", "The spectrum is that of this magnetic state, and weak moments that the real metal lacks could hide an instability.", "An instability that the Fermi surface causes between the calculated wavevectors could be missed, as could a weak one to a uniform strain.", "The Debye temperature is that of a Debye spectrum with the same mean frequency, and can lie far from the usual one, which rests on the sound waves.", "Wavevectors q are in the reciprocal axes of the conventional cell.", "The remaining notes are on the crystal's structure and ground state.", "r²SCAN puts the magnetic metals Cr, Fe and Co too low in energy beside many of their compounds, so one that has been made can seem unstable, most of all where that element is among its competing phases.", "r²SCAN can give a metal moments that are too large, or that the real one lacks, and can choose the wrong order."], "caution": "The crystal's structure or ground state is in some doubt; see the notes after the results.", "structure": {"cell": {"a": 5.561, "c": 2.874}, "sites": [["Cr", "2a", 0, 0, 0], ["Cr", "4h", 0.1766, 0.6766, 0.5], ["B", "4g", 0.3853, 0.8853, 0]], "relaxed_in": "r²SCAN", "starting_structure": "a calculated one, made by putting other elements into a structure from the Materials Project or the Crystallography Open Database and relaxing it with the learned potential PET-OMat"}, "values": {"has_imaginary_modes": false, "highest_frequency_cm-1": 783, "dispersion_in_the_larger_cell_cm-1": {"(ζ, 0, 0)": {"ζ = 0": [0, 0, 0, 189, 196, 197, 199, 200, 208, 209, 213, 214, 238, 241, 242, 245, 255, 261, 263, 266, 266, 269, 270, 270, 272, 281, 283, 285, 286, 290, 293, 302, 310, 320, 321, 330, 544, 547, 549, 549, 550, 550, 551, 553, 554, 559, 560, 564, 570, 588, 608, 618, 619, 621, 627, 646, 715, 748, 760, 783], "ζ = 1/4*": [84, 87, 127, 162, 169, 174, 177, 198, 216, 218, 229, 230, 231, 235, 237, 242, 242, 252, 256, 267, 268, 269, 273, 275, 279, 281, 286, 287, 289, 290, 293, 303, 310, 317, 320, 323, 548, 549, 550, 550, 552, 553, 554, 559, 560, 562, 563, 571, 577, 595, 610, 614, 618, 620, 623, 635, 725, 746, 757, 773], "ζ = 1/2": [151, 151, 155, 155, 161, 161, 164, 164, 216, 216, 228, 228, 233, 233, 240, 240, 243, 243, 251, 251, 269, 269, 278, 278, 280, 280, 287, 287, 293, 293, 302, 302, 311, 311, 319, 319, 549, 549, 551, 551, 554, 554, 561, 561, 564, 564, 573, 573, 598, 598, 608, 608, 616, 616, 624, 624, 744, 744, 754, 754]}, "(ζ, ζ, 0)": {"ζ = 0": [0, 0, 0, 189, 196, 197, 199, 200, 208, 209, 213, 214, 238, 241, 242, 245, 255, 261, 263, 266, 266, 269, 270, 270, 272, 281, 283, 285, 286, 290, 293, 302, 310, 320, 321, 330, 544, 547, 549, 549, 550, 550, 551, 553, 554, 559, 560, 564, 570, 588, 608, 618, 619, 621, 627, 646, 715, 748, 760, 783], "ζ = 1/8*": [60, 62, 93, 162, 166, 187, 198, 204, 204, 219, 228, 228, 230, 232, 239, 243, 245, 251, 255, 268, 269, 271, 271, 274, 276, 280, 284, 286, 289, 290, 292, 305, 308, 321, 321, 327, 549, 549, 550, 550, 551, 552, 553, 553, 559, 562, 564, 564, 566, 588, 610, 615, 618, 620, 626, 636, 721, 747, 760, 779], "ζ = 1/4": [116, 116, 119, 119, 174, 174, 184, 184, 216, 216, 225, 225, 235, 235, 236, 236, 242, 242, 264, 264, 270, 270, 274, 274, 280, 280, 286, 286, 289, 289, 301, 301, 314, 314, 323, 323, 549, 549, 551, 551, 552, 552, 559, 559, 562, 562, 567, 567, 581, 581, 611, 611, 617, 617, 626, 626, 735, 735, 768, 768]}, "(0, 0, ζ)": {"ζ = 0": [0, 0, 0, 189, 196, 197, 199, 200, 208, 209, 213, 214, 238, 241, 242, 245, 255, 261, 263, 266, 266, 269, 270, 270, 272, 281, 283, 285, 286, 290, 293, 302, 310, 320, 321, 330, 544, 547, 549, 549, 550, 550, 551, 553, 554, 559, 560, 564, 570, 588, 608, 618, 619, 621, 627, 646, 715, 748, 760, 783], "ζ = 1/4*": [156, 160, 188, 188, 199, 216, 217, 218, 223, 227, 238, 241, 249, 255, 261, 264, 270, 273, 278, 286, 291, 292, 294, 297, 300, 303, 306, 309, 309, 313, 316, 318, 318, 325, 328, 332, 538, 546, 548, 556, 573, 575, 576, 579, 582, 583, 586, 587, 589, 593, 594, 602, 605, 606, 614, 625, 720, 731, 747, 748], "ζ = 1/2": [185, 215, 216, 226, 228, 244, 250, 250, 258, 258, 265, 266, 272, 272, 279, 279, 285, 285, 289, 289, 294, 295, 297, 300, 305, 307, 308, 313, 324, 327, 332, 336, 341, 362, 362, 374, 534, 541, 541, 552, 571, 586, 587, 589, 593, 596, 598, 599, 605, 607, 612, 613, 615, 619, 619, 623, 712, 715, 737, 738]}}, "density_of_states": {"bin_width_cm-1": 40, "percent_of_modes": [0, 0, 1, 2, 5, 9, 15, 20, 7, 0, 0, 0, 0, 8, 14, 11, 0, 1, 5, 1]}, "mean_frequency_cm-1": 403, "mean_frequency_by_element_cm-1": {"Cr": 276, "B": 593}, "debye_temperature_of_the_mean_frequency_K": 772, "widest_gap_cm-1": 160, "branch_groups": [{"branches": 36, "range_cm-1": [0, 374], "kinetic_energy_percent": {"Cr": 97}}, {"branches": 20, "range_cm-1": [534, 645], "kinetic_energy_percent": {"B": 94}}, {"branches": 4, "range_cm-1": [712, 783], "kinetic_energy_percent": {"B": 99}}], "zero_point_energy_meV_per_atom": 74.9, "vibrational_free_energy_meV_per_atom": {"50 K": 75, "100 K": 74, "200 K": 69, "298 K": 57, "600 K": -14, "1000 K": -163}, "vibrational_entropy_J_per_K_mol_atoms": {"50 K": 0.2, "100 K": 2.0, "200 K": 8.5, "298 K": 14.9, "600 K": 29.5, "1000 K": 41.5}, "isochoric_heat_capacity_J_per_K_mol_atoms": {"50 K": 0.8, "100 K": 5.4, "200 K": 13.6, "298 K": 18.1, "600 K": 22.8, "1000 K": 24.1}, "isochoric_specific_heat_at_298_K_J_per_g_K": 0.511, "mean_on_site_force_constant_N_per_m": {"Cr": 251, "B": 230}, "rms_displacement_along_one_axis_at_298_K_Å": {"Cr": 0.051, "B": 0.06}, "rms_displacement_along_one_axis_at_0_K_Å": {"Cr": 0.036, "B": 0.053}, "rms_displacement_by_axis_at_298_K_Å": {"Cr": {"c": 0.05, "perpendicular to c": 0.051}, "B": {"c": 0.061, "perpendicular to c": 0.06}}}, "ground_state": {"method": "r²SCAN", "program": "dft", "energy_above_hull_meV_per_atom": 34, "magnetic_order": "ferrimagnetic"}, "notes_on_the_results": {"notes": ["At Γ the optical modes are at 189, 196, 197, 199, 200, 208, 209, 213, 214, 238, 241, 242, 245, 255, 261, 263, 266, 266, 269, 270, 270, 272, 281, 283, 285, 286, 290, 293, 302, 310, 320, 321, 330, 544, 547, 549, 549, 549, 550, 551, 553, 554, 559, 560, 564, 570, 588, 608, 618, 619, 621, 627, 645, 715, 748, 760 and 783 cm⁻¹.", "On the zone's boundary, where a wave doubles the cell, the lowest mode at each point is 115 cm⁻¹ at q = (1/4, 1/4, 0), 151 cm⁻¹ at q = (1/2, 0, 0), 185 cm⁻¹ at q = (0, 0, 1/2), 198 cm⁻¹ at q = (1/4, 1/4, 1/2) and 213 cm⁻¹ at q = (1/2, 0, 1/2). The softest has 90% of its kinetic energy on Cr and 10% on B, and moves the atoms mostly perpendicular to c. Cr moves furthest.", "The dispersion's lines are in the reciprocal axes of the conventional cell, and run from Γ up to the wave that doubles the cell in which modes are counted, so each point also has the modes that are folded onto it. A point with * is interpolated, which is least sure for the lowest branches, and can make a real mode imaginary. The moments make some equivalent directions unlike. Each line is only one of those, and its indices don't say which.", "The remaining notes are on the crystal's structure and ground state.", "In its magnetic order, a distortion shifts atoms by up to 0.01 Å, which is averaged out in the structure that is given."]}, "run_times": {"this_property": ["r²SCAN single point, 121 runs (spin-polarised): from 23 s (20 atoms, 256 k-points) to 31 min (80 atoms, 64 k-points) on 16 vCPUs, summing to 13 h.", "phonopy, phonon spectrum and thermal properties from given force constants (20 atoms): 2 s on 4 vCPUs (AMD EPYC).", "phonopy, phonon density of states from given force constants (20 atoms): 2 s on 4 vCPUs (AMD EPYC).", "phonopy, phonon dispersion from given force constants (20 atoms): 1 s on 4 vCPUs (AMD EPYC).", "Together these used 210 vCPU-hours."]}}